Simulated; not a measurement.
{"formula": "Ca2MnO4", "space_group": "I4_1/acd", "property": "electric field gradients and quadrupole couplings", "method": {"name": "r²SCAN+U (U = 1.7 eV on Mn)", "program": "dft", "known_error": "In our tests on 74 crystals, none a known magnet or with a U, 83 quadrupole couplings lay typically 10% from the measured ones, but small ones can be far off, and in four salts with nearly degenerate d orbitals Fe's Mössbauer splittings were mostly 1.6 to 3 times too large."}, "notes": ["The gradients are for atoms at rest. Vzz is the tensor's principal value of largest size. A coupling is the size of eQVzz/h, for the isotope's tabulated quadrupole moment Q (Stone, IAEA, INDC(NDS)-0833, 2021). A site's number counts its element's sites in the structure's order.", "The gradients are those of the magnetic state, whose order, uneven filling of the orbitals or slight distortion can give a site a gradient or an asymmetry that the structure's symmetry forbids. Where it makes a site's atoms differ, the largest is given. An NQR line leaves out the hyperfine field of that order, which would split it.", "The remaining notes are on the crystal's structure and ground state.", "In our tests on oxides, the gap in r²SCAN with a U missed measured ones by 0.5 eV on average, and was about as often too wide as too narrow.", "r²SCAN+U can choose the wrong magnetic order, or give one to a crystal that really has none."], "caution": "Some of these results are doubtful; see the notes after them.", "values": {"sites": {"Ca": {"Vzz_1e21_V_per_m2": -3.19, "asymmetry": 0.98, "isotope": "43Ca", "quadrupole_coupling_size_MHz": 3.15, "highest_NQR_line_MHz": 0.604}, "Mn": {"Vzz_1e21_V_per_m2": -0.24, "asymmetry": 0.0, "Vzz_axis": "along c (towards a neighbouring O)", "isotope": "55Mn", "quadrupole_coupling_size_MHz": 1.95, "highest_NQR_line_MHz": 0.586}, "O1": {"Vzz_1e21_V_per_m2": 6.06, "asymmetry": 0.02, "isotope": "17O", "quadrupole_coupling_size_MHz": 3.75, "highest_NQR_line_MHz": 1.12}, "O2": {"Vzz_1e21_V_per_m2": 10.0, "asymmetry": 0.08, "isotope": "17O", "quadrupole_coupling_size_MHz": 6.22, "highest_NQR_line_MHz": 1.86}}}, "structure": {"origin_choice": 2, "cell": {"a": 5.169, "c": 24.134}, "sites": [["Ca", "16d", 0, 0.25, 0.0507], ["Mn", "8a", 0, 0.25, 0.375], ["O", "16d", 0, 0.25, 0.2945], ["O", "16f", 0.2053, 0.4553, 0.125]], "relaxed_in": "r²SCAN+U (U = 1.7 eV on Mn)", "starting_structure": "a calculated one from the Materials Project"}, "ground_state": {"method": "r²SCAN+U", "program": "dft", "energy_above_hull_meV_per_atom": 0, "magnetic_order": "antiferromagnetic"}, "notes_on_the_results": {"notes": ["By Löwdin's projections, Mn's d orbitals hold 5.00 electrons, and dxy + dx²−y² − (dxz + dyz)/2 − dz² is −0.07, with z along the axis of Vzz. These counts move charge from anions to cations, so they compare only between sites with like neighbours, and to about 0.03 electron. A positive imbalance makes Vzz more positive, but uneven p orbitals, which aren't counted, often outweigh it.", "Where the asymmetry is near 1, Vzz's sign and axis say little."]}, "run_times": {"this_property": ["r²SCAN+U single point with electric field gradients (28 atoms, 128 k-points, spin-polarised): 25 s on 16 vCPUs (AMD EPYC).", "r²SCAN+U single point (28 atoms, 128 k-points, spin-polarised): 32 s on 16 vCPUs (AMD EPYC).", "Together these used 15 vCPU-minutes."]}}